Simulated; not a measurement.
{"formula": "PrGeBO5", "space_group": "P3_1", "property": "elastic stiffness", "method": {"name": "r²SCAN, from the stresses under strains of about 1% with the atoms relaxed, at 0 K", "program": "our DFT code", "known_error": "In our tests of r²SCAN on semiconductors and insulators without moments, the bulk modulus was typically 6% from the measured one (167 crystals), and the shear modulus 4%, mostly too high (57)."}, "notes": ["The constants are the independent ones, in Voigt's notation, with x along a and y in the plane of a and b.", "The first three moduli are a polycrystal's, as Hill's means of Reuss's and Voigt's bounds, and they give the sound speeds and the Debye temperature. The hydrostatic bulk modulus is a single crystal's, in the limit of zero pressure. The minimum conductivity is Cahill's estimate of what vibrations alone would carry in the same solid fully disordered, at high temperature, and isn't the crystal's.", "An elastically stable crystal can still have unstable vibrations.", "With 4f held in the core, any softening from those electrons' order or their response to a strain is left out. In our tests on 19 such crystals of trivalent lanthanides, eight of them elements, the bulk modulus was typically 4% from the measured one.", "The remaining notes are on the crystal's structure and ground state.", "Pr is calculated as trivalent, with its 4f electrons held in the core, so their moment and levels are left out. Its PAW file is pslibrary's, regenerated with an added f projector that was set by agreement with VASP.", "Pr's filled 4f level can really lie above the anions' bands, and narrow the gap greatly.", "The gap in r²SCAN is usually too narrow, unless a real 4f level lies inside it."], "values": {"bulk_modulus_GPa": 148, "shear_modulus_GPa": 71.0, "young_modulus_GPa": 184, "poisson_ratio": 0.29, "elastically_stable": true, "elastic_constants_GPa": {"C11": 233, "C12": 95.9, "C13": 99.0, "C33": 287, "C44": 68.1, "C14": -6.1, "C15": 0.1}, "density_g_per_cm3": 5.28, "hydrostatic_bulk_modulus_GPa": 148, "bulk_modulus_bounds_GPa": [148, 149], "shear_modulus_bounds_GPa": [70.4, 71.5], "universal_anisotropy_index": 0.09, "bulk_over_shear_modulus": 2.09, "young_moduli_along_x_y_z_GPa": [179, 179, 227], "linear_compressibilities_along_x_y_z_per_TPa": [2.52, 2.52, 1.75], "longitudinal_sound_speed_km_per_s": 6.78, "transverse_sound_speed_km_per_s": 3.67, "mean_sound_speed_km_per_s": 4.09, "debye_temperature_K": 533, "minimum_lattice_thermal_conductivity_W_per_m_K": 1.5}, "structure": {"cell": {"a": 6.983, "c": 6.802}, "sites": [["Pr", "3a", 0.0021, 0.4156, 0], ["Ge", "3a", 0.4226, 0.0066, 0.1673], ["B", "3a", 0.0163, 0.8996, 0.9697], ["O", "3a", 0.02, 0.0646, 0.1019], ["O", "3a", 0.138, 0.6126, 0.6762], ["O", "3a", 0.1564, 0.3508, 0.3439], ["O", "3a", 0.3259, 0.1411, 0.3278], ["O", "3a", 0.5474, 0.3892, 0.6535]], "relaxed_in": "r²SCAN", "starting_structure": "a calculated one from the Materials Project"}, "ground_state": {"method": "r²SCAN", "program": "our DFT code", "energy_above_hull_meV_per_atom": 0, "magnetic_order_without_4f_moments": "none"}, "run_times": {"this_property": ["Our DFT code, r²SCAN relaxation in a fixed cell for the elastic constants, 5 runs (24 atoms, 81 k-points): from 21 s (4 steps) to 64 s (6 steps) on 16 vCPUs (AMD EPYC), summing to 4.1 min."]}}